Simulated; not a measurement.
{"formula": "Sr2Cu2S3", "space_group": "C2/m", "property": "Bader charges", "method": {"name": "r²SCAN, with Bader's analysis of the density", "program": "our DFT code", "known_error": "In our tests on over 100 crystals, our DFT code's and VASP's mean charges of an element differed by 0.01 e in the median, and by about 0.3 e at most, in perchlorates, where our DFT code's match a calculation with all the electrons."}, "notes": ["Sites are numbered by element in the order of the structure's list, and are given only where an element's atoms differ by 0.05 e or more.", "A Bader charge is not an oxidation state: in a salt it's usually smaller, and in an alloy it also counts how the atoms share the space.", "Our own script averages the atoms' charges, and gives any maximum of the density on a bond between two like atoms of a non-metal or metalloid to those atoms.", "The remaining notes are on the crystal's structure and ground state.", "r²SCAN puts Cu's and Ag's filled d levels too high, so such a compound's gap is typically 0.6 to 1.1 eV too narrow, and can close."], "values": {"mean_charges_e": {"Sr": 1.5, "Cu": 0.42, "S": -1.28}, "charges_of_unlike_sites_e": {"S1": -1.32, "S2": -1.27}, "mean_basin_volumes_Å3": {"Sr": 18.5, "Cu": 13.4, "S": 26.7}}, "structure": {"cell": {"a": 11.849, "b": 3.948, "c": 7.168, "beta": 120.98}, "sites": [["Sr", "4i", 0.4339, 0, 0.6745], ["Cu", "4i", 0.2213, 0, 0.0891], ["S", "2a", 0, 0, 0], ["S", "4i", 0.1802, 0, 0.7075]], "relaxed_in": "r²SCAN", "starting_structure": "a calculated one from the Alexandria database"}, "ground_state": {"method": "r²SCAN", "program": "our DFT code", "energy_above_hull_meV_per_atom": 101, "magnetic_order": "none"}, "notes_on_the_results": {"notes": ["The remaining notes are on the crystal's structure and ground state.", "Another structure of this formula, one from Alexandria in space group C2/m too but 10% larger in volume, lies 36 meV per atom below the crystal."]}, "run_times": {"this_property": ["Our DFT code, r²SCAN single point with Bader charges (7 atoms, 288 k-points): 19 s on 4 vCPUs (Intel Xeon)."]}}